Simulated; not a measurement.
{"formula": "Ti2WFe5B2", "space_group": "P4/mbm", "property": "orbital make-up of the electronic states", "method": {"name": "r²SCAN, with Löwdin's projections of the states", "program": "our DFT code", "known_error": "In our tests on 61 crystals, our DFT code and VASP agreed within 0.05 eV on a centre and 1 point on a share nine times in ten, but another choice of orbitals often changes a share by 10 to 60% of itself, and typically moves a centre by 0.1 eV, or by 0.3 for an early metal's d and 0.7 for a metal's p."}, "notes": ["Our DFT code projects the states on free atoms' orbitals, made orthogonal by Löwdin's method, and our own script averages over energy, so counts and shares are approximate.", "A shell's centre is the mean energy of the middle 80% of its filled states, over all its element's atoms, and its marks are the means around their 10% and 90% points. Its count includes its share of the bonds, so a formally empty shell has one too.", "Energies are from the Fermi level, and states are counted down to −12 eV, or −17 for Ti 3d, W 5d and B 2p. A shell may have gaps between its marks, so its centre is a mean and needn't be a level. Weight in a distant band can pull a mark far out, and the centre too.", "Densities of states are of both spins, and are converged to about 5%, except beside narrow peaks and in dips. Those at the Fermi level are averaged over about 0.1 eV, so beside a steep edge they take in its tail.", "The rest of the states lies in shells that aren't named, such as most elements' outer s, or in no orbital, as between the atoms. Most metals' empty p shells aren't projected on, so their neighbours' counts and shares take in part of that weight.", "These states are calculated without spin–orbit coupling, which would split W 5d.", "The remaining notes are on the crystal's structure and ground state.", "r²SCAN puts the magnetic metals Cr, Fe and Co too low in energy beside many of their compounds, so one that has been made can seem unstable, most of all where that element is among its competing phases."], "structure": {"cell": {"a": 8.649, "c": 2.867}, "sites": [["Ti", "4g", 0.174, 0.674, 0], ["W", "2a", 0, 0, 0], ["Fe", "2c", 0, 0.5, 0.5], ["Fe", "8j", 0.0707, 0.2185, 0.5], ["B", "4g", 0.3802, 0.8802, 0]], "relaxed_in": "r²SCAN", "starting_structure": "a calculated one from the Alexandria database"}, "values": {"filled_shells": {"Ti 3d": {"electrons_per_atom": 2.8, "centre_eV": -2.48, "lower_mark_eV": -5.2, "upper_mark_eV": -1.0}, "W 5d": {"electrons_per_atom": 4.9, "centre_eV": -3.79, "lower_mark_eV": -5.5, "upper_mark_eV": -2.1}, "Fe 3d": {"electrons_per_atom": 6.9, "centre_eV": -2.32, "lower_mark_eV": -4.6, "upper_mark_eV": -0.9}, "B 2p": {"electrons_per_atom": 2.7, "centre_eV": -4.44, "lower_mark_eV": -6.6, "upper_mark_eV": -2.0}}, "states_at_the_fermi_level_per_eV_per_atom": 0.077, "mean_states_per_eV_per_atom_in_ranges_from_the_fermi_level": {"−1.5 to 0 eV": 0.92, "−0.3 to 0 eV": 0.12, "0 to 0.3 eV": 0.21, "0 to 1.5 eV": 1.02}, "shares_at_the_fermi_level_percent": {"Fe 3d": 52, "Ti 3d": 29, "W 5d": 6, "B 2p": 3, "the rest": 9}, "states_at_the_fermi_level_per_eV_per_atom_of_its_element": {"Ti 3d": 0.11, "W 5d": 0.05, "Fe 3d": 0.081, "B 2p": 0.013}}, "ground_state": {"method": "r²SCAN", "program": "our DFT code", "energy_above_hull_meV_per_atom": 161, "magnetic_order": "none"}, "notes_on_the_results": {"notes": ["Within 1.5 eV of the Fermi level the density of states, per eV and atom and averaged over about 0.1 eV, is highest (1.86) at the lower end of that range. Within 1.5 eV of the Fermi level it is lowest (0.077) at the Fermi level."]}, "run_times": {"this_property": ["Our DFT code, r²SCAN single point with density of states (20 atoms, 192 k-points, 1,472-point k-mesh for the density of states): 63 s on 16 vCPUs (AMD EPYC)."]}}